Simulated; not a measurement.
{"formula": "Sc2FeCoGa4", "space_group": "Pm", "property": "electric field gradients and quadrupole couplings", "method": {"name": "r²SCAN", "program": "dft", "known_error": "In our tests on 74 crystals, none a known magnet or with a U, 83 quadrupole couplings lay typically 10% from the measured ones, but small ones can be far off, and in four salts with nearly degenerate d orbitals Fe's Mössbauer splittings were mostly 1.6 to 3 times too large."}, "notes": ["The gradients are for atoms at rest. Vzz is the tensor's principal value of largest size. A coupling is the size of eQVzz/h, for the isotope's tabulated quadrupole moment Q (Stone, IAEA, INDC(NDS)-0833, 2021). A site's number counts its element's sites in the structure's order.", "The gradients are those of the magnetic state, whose order, uneven filling of the orbitals or slight distortion can give a site a gradient or an asymmetry that the structure's symmetry forbids. Where it makes a site's atoms differ, the largest is given. An NQR line leaves out the hyperfine field of that order, which would split it.", "The remaining notes are on the crystal's structure and ground state.", "r²SCAN puts the magnetic metals Cr, Fe and Co too low in energy beside many of their compounds, so one that has been made can seem unstable, most of all where that element is among its competing phases.", "r²SCAN can give a metal moments that are too large, or that the real one lacks, and can choose the wrong order."], "caution": "Some of these results are doubtful; see the notes after them.", "values": {"sites": {"Sc1": {"Vzz_1e21_V_per_m2": -1.73, "asymmetry": 0.24, "isotope": "45Sc", "quadrupole_coupling_size_MHz": 9.19, "highest_NQR_line_MHz": 1.96}, "Sc2": {"Vzz_1e21_V_per_m2": -1.96, "asymmetry": 0.2, "isotope": "45Sc", "quadrupole_coupling_size_MHz": 10.5, "highest_NQR_line_MHz": 2.23}, "Fe": {"Vzz_1e21_V_per_m2": 4.5, "asymmetry": 0.37}, "Co": {"Vzz_1e21_V_per_m2": 4.45, "asymmetry": 0.33, "isotope": "59Co", "quadrupole_coupling_size_MHz": 45.2, "highest_NQR_line_MHz": 9.58}, "Ga1": {"Vzz_1e21_V_per_m2": 5.9, "asymmetry": 0.23, "Vzz_axis": "at 53° to its shortest bond (to Fe)", "isotope": "69Ga", "quadrupole_coupling_size_MHz": 24.4, "highest_NQR_line_MHz": 12.3}, "Ga2": {"Vzz_1e21_V_per_m2": 5.04, "asymmetry": 0.34, "Vzz_axis": "at 46° to its shortest bond (to Co)", "isotope": "69Ga", "quadrupole_coupling_size_MHz": 20.8, "highest_NQR_line_MHz": 10.6}}}, "structure": {"cell": {"a": 4.129, "b": 6.259, "c": 5.208, "beta": 110.87}, "sites": [["Sc", "1a", 0, 0, 0], ["Sc", "1b", 0.144, 0.5, 0.3103], ["Fe", "1a", 0.2526, 0, 0.5739], ["Co", "1b", 0.9038, 0.5, 0.7519], ["Ga", "2c", 0.4613, 0.3025, 0.8954], ["Ga", "2c", 0.6923, 0.2023, 0.4286]], "relaxed_in": "r²SCAN", "starting_structure": "a calculated one from the Open Quantum Materials Database"}, "ground_state": {"method": "r²SCAN", "program": "dft", "energy_above_hull_meV_per_atom": 90, "magnetic_order": "antiferromagnetic"}, "notes_on_the_results": {"notes": ["By Löwdin's projections, Ga1's p orbital along the axis of Vzz holds 0.77 electrons, and the two across it 0.89 each on average; Ga2's p orbital along the axis of Vzz holds 0.78 electrons, and the two across it 0.89 each on average. These counts move charge from anions to cations, so they compare only between sites with like neighbours, and to about 0.03 electron. In our tests an imbalance of under 0.2 electron followed the gradient poorly.", "At Sc1, Sc2, Fe and Co, a coarser mesh of k-points may change the gradient by up to a quarter, or by 0.04 × 10²¹ V/m² where it is small.", "The remaining notes are on the crystal's structure and ground state.", "The crystal's relaxation began in space group Amm2 with 8 atoms in the primitive cell, and didn't keep that symmetry.", "Against the structure on which the magnetic orders were first compared, the lowest one's relaxation strains the crystal by up to 3.8% and shifts atoms by up to 0.13 Å."]}, "run_times": {"this_property": ["r²SCAN single point with electric field gradients, 2 runs (16 atoms, spin-polarised): 69 s (350 k-points) and 2.4 min (768 k-points) on 16 vCPUs (AMD EPYC).", "r²SCAN single point (16 atoms, 400 k-points, spin-polarised): 2.2 min on 16 vCPUs (AMD EPYC).", "Together these used 92 vCPU-minutes."]}}